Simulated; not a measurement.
{"step": "C2H6* → C2H5* + H*", "face": "Rh(211)", "about": "Part of a network of reactions for the thermal atomic layer deposition of Rh on itself. The slab was cut from the crystal at rev-vdW-DF2's lattice (a = 3.811 Å), and is 8.4 Å thick, with its lowest 50% of atoms held. It has (111) terraces three atoms wide, between (100) steps. In rev-vdW-DF2's tests of this slab with Cl, CO and an adatom, a finer k-mesh than the energies' moved an energy of adsorption by up to 0.02 eV (1.3%), a wider cell (where the site was the same) by 0.006 eV (0.4%), and more held layers by 0.03 eV (1.7%), where the percentages are of those energies' mean size. The clean slab has no moment in rev-vdW-DF2, but r²SCAN+rVV10 has a magnetic state that is 2 meV an atom lower, which isn't used.", "method": "Plane-wave PAW DFT in our DFT code. rev-vdW-DF2 made the structures and vibrations, from starts that learned potentials proposed, and r²SCAN+rVV10, optB88-vdW and RPBE are single points on those structures. optB88-vdW is close kin to rev-vdW-DF2, so their agreement shows little, and RPBE has no dispersion, so it binds large fragments too weakly. A star marks what is adsorbed. Each fragment is alone in its cell on a clean face, where a film that grows is crowded and rough. Energies are electronic, with no zero-point energy unless they say so. The slab is Rh72, with its lowest 36 atoms held, in a cell of 1.07 nm² by 25 Å, with a dipole correction. Its k-mesh is 2×2 shifted for structures and 3×3 for energies, which are extrapolated from a Gaussian smearing of 0.2 eV. Each energy had a search for lower electronic states. rev-vdW-DF2's also tested for a magnet, and the other methods have spin only where it found one. Wavenumbers are with the slab held still, so by the reduced mass the stretch of a bond to one of its atoms is too low, by up to about half where that atom is much the lighter. Reactants and products are each at their lowest found, and apart, from runs that aren't among those timed here. Free molecules and solids were relaxed in rev-vdW-DF2 too, in cells and meshes of their own, and each method has one cutoff for them and the slab. Atoms count as bonded within 1.22 times the sum of their covalent radii plus 0.1 Å, and hollows of different stacking aren't told apart.", "search": "The learned potential PET-MAD began 18 scans and 40 guesses with the bonds half made, and refined the lowest, which it also tried at 24 other places. Another learned potential climbed from 32 copies of the lowest tops. DFT tried 4 of the lowest paths, and a lower one may exist. Moves between sites and conformers are taken to be faster than the step. One calculator jumped between all these structures, which is the likely cause of any warning on its trajectory's energy.", "known_errors": ["Against 15 barriers of small molecules on Ru, Rh, Ir and NiAl, derived from measurements (three are those of functionals that match molecular beams, one of them RPBE), the mean absolute error was 0.41 eV (46% of the mean size) in rev-vdW-DF2, 0.50 (55%) in r²SCAN+rVV10, 0.35 (39%) in optB88-vdW and 0.16 (18%) in RPBE. On average rev-vdW-DF2 put the 7 from the gas 0.56 eV (77%) too low, the 5 splittings on the surface 0.29 eV (31%) too low and the 3 recombinations 0.28 eV (22%) too high. In rev-vdW-DF2, 29 differences between them of over 0.2 eV (0.87 on average) were 58% off, and 86% had the right sign. So rev-vdW-DF2 missed our pass mark (0.2 eV and 25%, with differences under 50% off and 85% right in sign). RPBE met it. Trends between faces are barely tested. No measured case had a halogen, a precursor or a large ligand, or was on Mo or a silicide.", "A random 162 steps were searched again on PET-MAD alone, about three times as hard and from another seed. In rev-vdW-DF2 its top was over 0.1 eV lower (about 14% of a typical barrier) in 24, and that much higher in 11. Only 10 of the lower ones were converged saddles that lead to the products, and those were at most 0.5 eV lower.", "As a test of the program alone, VASP made r²SCAN+rVV10 single points on the same structures for 1099 steps of smaller fragments without spin. Its barriers differed from our DFT code's by a mean 0.004 eV (0.6% of their mean size), and by at most 0.03."], "outcome": "The top is a saddle that was converged on DFT's forces, with a negative curvature along its mode. DFT relaxations from its two sides gave the structures before and after it. Those could stop at 0.05 eV/Å, so either may be a shelf and no true minimum.", "top_above_the_reactants_eV": {"rev-vdW-DF2": 0.46, "r²SCAN+rVV10": 0.46, "optB88-vdW": 0.53, "RPBE": 0.69, "range": "0.23 eV, 43% of their mean size (0.07 eV without RPBE)"}, "top_above_the_free_molecule_eV": {"rev-vdW-DF2": 0.07, "r²SCAN+rVV10": -0.09, "optB88-vdW": 0.12, "RPBE": 0.87, "range": "0.96 eV, 334% of their mean size (0.21 eV without RPBE)", "signs": "differ"}, "reaction_energy_eV": {"rev-vdW-DF2": -0.29, "r²SCAN+rVV10": -0.36, "optB88-vdW": -0.21, "RPBE": -0.07, "range": "0.29 eV, 125% of their mean size (0.15 eV without RPBE)", "signs": "agree"}, "rates": {"about": "By transition-state theory, at kT/h over the highest in free energy of the top and the two sides, with no tunnelling, diffusion or count of equivalent paths. Where two fragments meet, a constant is per site, and is to be multiplied by both coverages. The adsorbate's atoms vibrate harmonically on a rigid slab, with imaginary modes and those under 50 cm⁻¹ raised to that, which understates the entropy of what is loosely bound.", "°C": [200, 300, 400], "forward": {"rev-vdW-DF2_zero_point_change_to_the_top_eV": -0.15, "rev-vdW-DF2_prefactor_over_the_top_at_300_°C_per_s": "8.2e+11", "log10_rate_constant_per_s": {"rev-vdW-DF2": [8.5, 9.1, 9.6], "r²SCAN+rVV10": [8.5, 9.1, 9.6], "optB88-vdW": [7.8, 8.5, 9.1], "RPBE": [6.0, 7.1, 7.8], "range": [2.5, 2.0, 1.8], "range_without_RPBE": [0.7, 0.6, 0.5]}}, "backward": {"rev-vdW-DF2_zero_point_change_to_the_top_eV": 0.0, "rev-vdW-DF2_prefactor_over_the_top_at_300_°C_per_s": "8.8e+12", "log10_rate_constant_per_s": {"rev-vdW-DF2": [4.8, 6.3, 7.3], "r²SCAN+rVV10": [4.0, 5.6, 6.7], "optB88-vdW": [4.9, 6.4, 7.4], "RPBE": [4.8, 6.2, 7.3], "range": [0.9, 0.8, 0.7], "range_without_RPBE": [0.9, 0.8, 0.7]}}, "from_the_gas": {"about": "Of an ideal gas that is trapped at every collision, and then either leaves or takes this step, on 15 sites a nm².", "collisions_per_site_and_s_at_10_Pa": [15000.0, 13000.0, 12000.0], "log10_chance_per_collision": {"rev-vdW-DF2": [-2.1, -2.1, -2.0], "r²SCAN+rVV10": [-0.5, -0.7, -0.9], "optB88-vdW": [-2.5, -2.5, -2.3], "RPBE": [-10.5, -9.1, -8.0], "range": [10.0, 8.4, 7.1], "range_without_RPBE": [2.0, 1.8, 1.4]}}}, "in_rev-vdW-DF2": {"apart": {"C2H6*": "no bond to the slab", "C2H5*": "C to 2 Rh; H to 1 Rh", "H*": "H to 2 Rh"}, "along_the_path": {"before": {"eV_against_the_top_on_the_structures_mesh": -0.46, "parting_C1–H3_Å": 1.12, "bonded": "no bond to the slab"}, "top": {"eV_against_the_top_on_the_structures_mesh": 0.0, "parting_C1–H3_Å": 1.55, "bonded": "C to 1 Rh; H to 2 Rh"}, "after": {"eV_against_the_top_on_the_structures_mesh": -0.43, "parting_C1–H3_Å": 2.61, "bonded": "C to 1 Rh; H to 2 Rh; H to 1 Rh"}}, "at_the_top": {"bonds_to_the_slab_Å": {"C1–Rh(s)": [2.18], "H3–Rh(s)": [1.72, 1.9]}, "own_bonds_Å": {"C1–H2": 1.1, "C1–H4": 1.11, "C1–C5": 1.51, "C5–H6": 1.1, "C5–H7": 1.1, "C5–H8": 1.11}, "bader_charge_e": -0.01, "bader_charges_e": {"C1": -0.14, "H2": 0.04, "H3": 0.01, "H4": 0.04, "C5": 0.03, "H6": 0.01, "H7": 0.02, "H8": -0.01}, "work_function_eV": {"clean": 5.15, "with_it": 4.69}, "d_band_centre_of_the_bonded_atoms_when_clean_eV": -1.74, "largest_move_of_a_slab_atom_Å": 0.09, "wavenumbers_cm-1": "743i 44 87 147 193 244 365 536 692 871 943 1013 1121 1185 1347 1369 1400 1409 1463 2840 2868 2934 2975 2995", "structure_Å": "C1 0.00 0.00 1.91; H2 1.08 -0.07 2.12; H3 0.36 0.33 0.44; H4 -0.50 -0.88 2.37; C5 -0.60 1.31 2.36; H6 -0.51 1.42 3.45; H7 -0.11 2.18 1.88; H8 -1.68 1.38 2.11; Rh(s) -0.72 -0.96 0.08; Rh(s) 0.71 0.79 -1.37"}}, "notes": ["In RPBE the reactant lies above the free molecule at this structure, so that method's rates here mean little.", "No barrier was sought between the gas and its adsorbed state."], "run_times": ["a search for a fragment's poses with the learned potential PET-MAD (80 atoms): 231 s on 16 vCPUs (AMD EPYC).", "a search for a step's saddles with the learned potential PET-MAD (80 atoms): 630 s on 16 vCPUs (AMD EPYC).", "rev-vdW-DF2 search for a saddle and its ends in our DFT code, with the learned potential PET-MAD choosing the steps, 2 runs (80 atoms): 441 to 1,281 s each on 16 vCPUs (AMD EPYC).", "rev-vdW-DF2 relaxation of a slab in our DFT code (72 atoms): 34 s on 16 vCPUs (AMD EPYC).", "rev-vdW-DF2 single point on a slab in our DFT code, with a search for lower electronic states, 3 runs (72 to 80 atoms): 25 to 417 s each on 16 vCPUs (AMD EPYC).", "r²SCAN+rVV10 single point on a slab in our DFT code, with a search for lower electronic states, 2 runs (72 to 80 atoms): 122 to 321 s each on 16 vCPUs (AMD EPYC, Intel Xeon).", "optB88-vdW single point on a slab in our DFT code, with a search for lower electronic states, 2 runs (72 to 80 atoms): 38 to 78 s each on 16 vCPUs (AMD EPYC, Intel Xeon).", "RPBE single point on a slab in our DFT code, with a search for lower electronic states, 2 runs (72 to 80 atoms): 29 to 51 s each on 16 vCPUs (AMD EPYC).", "searches for saddles and their ends with a learned potential, and not DFT (80 atoms): 26 s on one shared H100.", "rev-vdW-DF2 force constants of an adsorbate by finite differences in our DFT code, 2 runs (80 atoms): 454 to 537 s each on 16 vCPUs (AMD EPYC)."]}